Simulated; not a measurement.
{"formula": "Ti2Be17", "space_group": "P6_3/mmc", "property": "orbital make-up of the electronic states", "method": {"name": "r²SCAN, with Löwdin's projections of the states", "program": "our DFT code", "known_error": "In our tests on 61 crystals, our DFT code and VASP agreed within 0.05 eV on a centre and 1 point on a share nine times in ten, but another choice of orbitals often changes a share by 10 to 60% of itself, and typically moves a centre by 0.1 eV, or by 0.3 for an early metal's d and 0.7 for a metal's p."}, "notes": ["Our DFT code projects the states on free atoms' orbitals, made orthogonal by Löwdin's method, and our own script averages over energy, so counts and shares are approximate.", "A shell's centre is the mean energy of the middle 80% of its filled states, over all its element's atoms, and its marks are the means around their 10% and 90% points. Its count includes its share of the bonds, so a formally empty shell has one too.", "Energies are from the Fermi level, and states are counted down to −17 eV. A shell may have gaps between its marks, so its centre is a mean and needn't be a level. Weight in a distant band can pull a mark far out, and the centre too.", "Densities of states are of both spins, and are converged to about 5%, except beside narrow peaks and in dips. Those at the Fermi level are averaged over about 0.1 eV, so beside a steep edge they take in its tail."], "caution": "Some of these results are doubtful; see the notes after them.", "structure": {"cell": {"a": 7.331, "c": 7.157}, "sites": [["Ti", "2b", 0, 0, 0.25], ["Ti", "2c", "1/3", "2/3", 0.25], ["Be", "4f", "1/3", "2/3", 0.602], ["Be", "6g", 0.5, 0, 0], ["Be", "12j", 0.3703, 0.0395, 0.25], ["Be", "12k", 0.1644, 0.3288, 0.0152]], "relaxed_in": "r²SCAN", "starting_structure": "a calculated one from the Materials Project"}, "values": {"filled_shells": {"Ti 3d": {"electrons_per_atom": 2.8, "centre_eV": -1.7, "lower_mark_eV": -4.4, "upper_mark_eV": -0.4}}, "states_at_the_fermi_level_per_eV_per_atom": 0.17, "mean_states_per_eV_per_atom_in_ranges_from_the_fermi_level": {"−1.5 to 0 eV": 0.26, "−0.3 to 0 eV": 0.19, "0 to 0.3 eV": 0.14, "0 to 1.5 eV": 0.24}, "shares_at_the_fermi_level_percent": {"Ti 3d": 42, "the rest": 58}, "states_at_the_fermi_level_per_eV_per_atom_of_its_element": {"Ti 3d": 0.69}}, "ground_state": {"method": "r²SCAN", "program": "our DFT code", "energy_above_hull_meV_per_atom": 0, "magnetic_order": "none"}, "notes_on_the_results": {"notes": ["Within 1.5 eV of the Fermi level the density of states, per eV and atom and averaged over about 0.1 eV, is highest (0.50) at the upper end of that range. Within 1.5 eV of the Fermi level it is lowest (0.13) at +0.20 eV.", "The rest of the states lies in shells that aren't named, such as most elements' outer s, or in no orbital, as between the atoms. At the Fermi level it is so large that the named shells are a poor description. Most metals' empty p shells aren't projected on, so their neighbours' counts and shares take in part of that weight."]}, "run_times": {"this_property": ["Our DFT code, r²SCAN single point with density of states (38 atoms, 180 k-points, 1,089-point k-mesh for the density of states): 26 s on 16 vCPUs (AMD EPYC)."]}}